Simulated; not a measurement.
{"material": "amorphous SiO₂/largely crystalline HfO₂ with an oxide layer of 50% Ag and 50% V", "family": "dipole layers between amorphous silica and largely crystalline hafnia", "design": {"dopant": "Ag", "codopant": "V", "share": 50}, "added_cations_1e14_per_cm2": {"Ag": 3.63, "V": 3.63}, "method": "Learned potentials made this structure. NEP89 quenched the two films, and PET-MAD relaxed them, and then, with every mass set to 25 u, melted the middle of the stack at 5000 K, held it at 3200 K for 4.5 ps, cooled it to 1400 K in 9 ps and then to 100 K, and relaxed it. r²SCAN at 500 eV (PAW, Γ point, dipole correction) then relaxed it for up to 12 steps, towards 0.12 eV/Å. Atoms tagged 0 stayed where the potentials put them, and those tagged 2 moved as one body. The undoped stacks' and crystalline oxides' values were calculated beforehand in the DFT code, with the same PAW files. A threshold shift is the vacuum step of a blank, which is the same stack with a layer of HfO₂, less this stack's.", "check_against_measurements": "This method missed its check: for six elements, differences between mean shifts were 0.32 V off, where 0.25 was allowed and predicting no change gives 0.44. That supports a large change's direction, and not its size. The other quantities are unchecked. No measured shift was compared for Ag. No measured shift was compared for V.", "limits": "There is no silicon channel, gate metal or fixed charge, and the layer was put at the interface by hand. The potentials have no explicit long-range electrostatics. PET-MAD's energies favour large dipoles more than r²SCAN's do, so it probably exaggerates differences between layers. The slab's free faces can set its gap. The melt's height is fixed by an assumed volume for each oxide, which the added thickness mostly repeats.", "note": "This is one small glass. Its step scatters from glass to glass by 0.6 to 1.2 V, depending on the layer, so only the mean of many is a prediction. A state's shares are as the DFT code divides it among the atoms, and another division would give other shares.", "zero_of_the_shifts": "The blank only adds HfO₂ to HfO₂, which should shift nothing, yet its vacuum step lies 0.26 ± 0.05 V from that of the stack with no layer, for an unknown cause. So the zero of these shifts is unsure by about that much, and those from the blank were mostly more negative than the measured ones.", "threshold_shift_of_all_cells_V": {"mean": -0.588, "standard_error": 0.077, "cells": 123, "mean_from_the_stack_with_no_layer": -0.32}, "r2SCAN": {"vacuum_step_hafnia_less_silica_eV": -1.107, "slab_gap_eV": 1.265, "highest_filled_state_shares": {"O": 0.44, "Si": 0.03, "Hf": 0.0, "Ag": 0.53, "V": 0.0}, "lowest_empty_state_shares": {"O": 0.26, "Si": 0.01, "Hf": 0.02, "Ag": 0.0, "V": 0.72}, "threshold_shift_V": -0.821, "largest_force_left_eV_per_angstrom": 1.352, "dopants": {"Ag": {"effective_coordination_number": 3.86, "oxygen_bond_angstrom": 2.326, "share_of_its_oxygens_on_Si": 0.68, "share_of_its_oxygens_on_Hf": 0.21}, "V": {"effective_coordination_number": 3.78, "oxygen_bond_angstrom": 1.725, "share_of_its_oxygens_on_Si": 0.13, "share_of_its_oxygens_on_Hf": 0.6}}, "Si_O_Si_bridges": 46, "oxygens_on_one_Si": 5, "O_O_bonds": 0}, "structure_from_the_learned_potentials": {"cell_angstrom": [10.5, 10.5, 29.0], "elements": "O O O O Si O O Si Si Si O O Si O O O O Si Si O O O O O Si Si O Si O O O O O Si Si Si O Si Si Si Si O O O O O O Si O O O O O O O O O O Si Si Si O O Si O O Si O O O Si O O O O O Hf O O Hf O O O O Hf O O O O O O O Hf O Hf O Hf O O Hf O O Hf Hf Hf Hf O Hf Hf O O Hf O O Hf O O O O O O Hf Hf O Hf O O O O O Hf Hf Hf O O Hf O Hf O O Hf O O O Ag O O V V O O Ag Ag V O O O Ag V O O O O O", "tags": "10110100000110001001000101100101011111111000110110010101111011101001000121111222212212211111221112221112111221121212212121112112121222221221122211111111111111111111", "positions_angstrom": [[1.374, 6.385, 10.88], [8.428, 9.501, 7.368], [1.249, 2.276, 9.56], [9.92, 7.238, 12.744], [6.46, 1.243, 5.891], [7.456, 6.312, 11.491], [7.334, 5.438, 5.608], [0.918, 10.482, 6.406], [5.293, 10.36, 8.136], [8.407, 6.592, 6.067], [3.147, 2.494, 5.975], [8.561, 5.085, 13.503], [6.624, 7.491, 12.335], [2.041, 4.934, 5.945], [6.105, 4.55, 7.858], [6.341, 0.931, 7.484], [5.193, 0.097, 9.713], [0.314, 2.493, 8.218], [7.405, 8.448, 8.063], [2.319, 9.137, 10.009], [0.814, 1.424, 7.128], [8.409, 8.034, 5.236], [5.873, 8.886, 7.675], [4.96, 5.228, 10.108], [0.693, 5.272, 6.812], [5.398, 10.217, 12.622], [5.577, 1.195, 11.951], [3.574, 0.929, 6.02], [9.287, 2.164, 8.612], [5.163, 2.731, 9.679], [3.861, 0.274, 7.495], [3.896, 9.699, 12.293], [2.281, 0.068, 5.508], [0.881, 9.165, 9.187], [0.997, 6.909, 12.372], [8.931, 6.683, 13.942], [4.902, 3.791, 16.621], [0.422, 6.302, 9.536], [8.688, 2.394, 10.198], [7.661, 4.815, 12.171], [2.446, 9.551, 11.596], [7.872, 6.982, 7.559], [10.147, 10.115, 5.457], [5.003, 0.852, 5.222], [6.44, 9.083, 12.051], [10.446, 7.892, 9.483], [0.218, 3.897, 7.477], [5.832, 1.43, 10.373], [1.742, 0.544, 11.717], [9.927, 5.966, 6.041], [1.153, 6.205, 8.04], [5.104, 6.882, 12.237], [7.592, 0.254, 5.231], [1.679, 8.418, 12.477], [3.555, 4.084, 7.985], [7.419, 1.409, 10.134], [3.444, 4.751, 12.212], [6.044, 4.505, 12.61], [0.69, 1.222, 10.682], [6.264, 4.364, 6.226], [4.803, 5.357, 11.732], [0.093, 10.423, 9.86], [9.86, 5.177, 9.754], [4.898, 4.13, 8.899], [8.048, 3.685, 11.072], [6.743, 2.852, 5.777], [3.355, 4.049, 6.36], [9.808, 1.854, 11.254], [0.94, 9.397, 7.61], [4.732, 4.597, 5.671], [8.635, 9.6, 5.759], [7.443, 8.373, 9.629], [4.46, 9.432, 21.963], [2.427, 1.136, 15.55], [6.532, 2.494, 14.792], [6.281, 4.507, 19.123], [5.066, 3.939, 14.698], [7.229, 0.686, 23.723], [1.931, 9.431, 21.757], [0.689, 2.433, 23.345], [7.228, 7.689, 23.734], [4.177, 7.676, 16.576], [7.228, 4.182, 23.729], [4.785, 4.187, 23.771], [4.495, 3.997, 18.502], [4.785, 7.681, 23.774], [4.464, 2.435, 21.958], [5.364, 9.731, 19.075], [5.329, 2.146, 19.159], [1.293, 3.168, 12.649], [8.502, 4.153, 20.198], [3.711, 5.539, 14.994], [5.934, 2.433, 23.352], [9.707, 9.432, 21.966], [1.862, 5.902, 19.475], [0.761, 4.219, 19.249], [7.276, 2.613, 19.611], [4.786, 0.685, 23.774], [7.18, 5.942, 21.774], [5.932, 9.432, 23.355], [2.786, 2.439, 17.954], [2.971, 9.51, 18.112], [9.332, 0.528, 17.914], [0.683, 5.933, 23.348], [1.59, 2.465, 19.72], [1.484, 9.439, 19.448], [0.391, 0.795, 19.432], [3.345, 7.683, 22.243], [5.928, 5.934, 23.355], [0.208, 1.879, 16.912], [6.206, 7.336, 19.119], [8.592, 7.685, 22.256], [3.14, 4.041, 20.127], [7.178, 9.434, 21.77], [4.379, 7.903, 18.56], [4.462, 5.935, 21.955], [10.041, 4.187, 23.776], [3.667, 5.878, 18.404], [1.982, 7.686, 23.721], [3.62, 2.977, 14.008], [9.708, 5.937, 21.962], [7.687, 5.95, 19.575], [7.25, 9.209, 19.623], [2.974, 0.763, 20.07], [3.348, 4.184, 22.24], [5.762, 10.359, 14.184], [8.026, 0.519, 15.988], [1.935, 2.436, 21.757], [5.337, 0.801, 16.682], [1.982, 4.18, 23.714], [4.18, 0.679, 18.344], [3.35, 0.683, 22.24], [8.596, 4.185, 22.254], [10.042, 0.685, 23.774], [9.711, 2.437, 21.962], [0.687, 9.431, 23.347], [8.467, 7.717, 20.238], [8.599, 0.684, 22.252], [1.982, 0.681, 23.711], [2.005, 7.656, 15.119], [10.222, 7.475, 17.283], [1.932, 5.94, 21.761], [10.039, 7.681, 23.778], [7.184, 2.439, 21.768], [7.782, 5.567, 9.272], [8.92, 6.183, 18.042], [3.088, 7.751, 20.099], [2.895, 6.658, 16.04], [2.214, 4.115, 13.495], [8.296, 9.301, 17.988], [0.301, 9.428, 17.637], [2.254, 9.707, 14.862], [9.617, 4.103, 17.401], [6.506, 0.912, 15.44], [1.453, 6.336, 17.264], [9.526, 6.978, 15.406], [8.319, 2.3, 18.007], [8.808, 9.28, 11.021], [1.734, 2.367, 16.346], [1.397, 5.743, 13.412], [1.554, 3.738, 15.342], [0.641, 7.552, 19.356], [8.118, 0.629, 19.966], [7.459, 7.422, 13.747]]}, "structure_after_r2SCAN": {"cell_angstrom": [10.5, 10.5, 29.0], "elements": "O O O O Si O O Si Si Si O O Si O O O O Si Si O O O O O Si Si O Si O O O O O Si Si Si O Si Si Si Si O O O O O O Si O O O O O O O O O O Si Si Si O O Si O O Si O O O Si O O O O O Hf O O Hf O O O O Hf O O O O O O O Hf O Hf O Hf O O Hf O O Hf Hf Hf Hf O Hf Hf O O Hf O O Hf O O O O O O Hf Hf O Hf O O O O O Hf Hf Hf O O Hf O Hf O O Hf O O O Ag O O V V O O Ag Ag V O O O Ag V O O O O O", "tags": "10110100000110001001000101100101011111111000110110010101111011101001000121111222212212211111221112221112111221121212212121112112121222221221122211111111111111111111", "positions_angstrom": [[1.616, 6.452, 10.674], [8.428, 9.501, 7.368], [1.29, 2.354, 9.516], [10.146, 7.354, 12.433], [6.46, 1.243, 5.891], [7.53, 6.224, 10.89], [7.334, 5.438, 5.608], [0.918, 10.482, 6.406], [5.293, 10.36, 8.136], [8.407, 6.592, 6.067], [3.147, 2.494, 5.975], [8.661, 5.292, 13.144], [6.886, 7.748, 11.367], [2.041, 4.934, 5.945], [6.105, 4.55, 7.858], [6.341, 0.931, 7.484], [5.173, 0.14, 9.689], [0.314, 2.493, 8.218], [7.405, 8.448, 8.063], [2.418, 9.197, 9.917], [0.814, 1.424, 7.128], [8.409, 8.034, 5.236], [5.873, 8.886, 7.675], [4.793, 5.209, 10.059], [0.693, 5.272, 6.812], [5.484, 10.25, 12.437], [5.521, 1.315, 11.912], [3.574, 0.929, 6.02], [9.287, 2.164, 8.612], [5.261, 2.744, 9.618], [3.861, 0.274, 7.495], [4.011, 9.696, 12.184], [2.281, 0.068, 5.508], [0.942, 9.253, 9.2], [1.183, 6.905, 12.178], [8.952, 6.912, 13.45], [4.939, 3.914, 16.195], [0.475, 6.389, 9.52], [8.714, 2.309, 10.197], [7.77, 4.943, 11.834], [2.578, 9.553, 11.515], [7.872, 6.982, 7.559], [10.147, 10.115, 5.457], [5.003, 0.852, 5.222], [6.563, 9.398, 11.618], [10.491, 7.985, 9.511], [0.218, 3.897, 7.477], [5.865, 1.447, 10.349], [1.838, 0.507, 11.724], [9.927, 5.966, 6.041], [1.153, 6.205, 8.04], [5.334, 7.157, 11.64], [7.592, 0.254, 5.231], [1.936, 8.346, 12.362], [3.555, 4.084, 7.985], [7.456, 1.311, 10.139], [3.806, 5.038, 12.553], [6.199, 4.699, 12.414], [0.844, 1.375, 10.766], [6.264, 4.364, 6.226], [4.97, 5.584, 11.621], [0.234, 10.554, 9.866], [9.927, 5.273, 9.823], [4.898, 4.13, 8.899], [8.084, 3.628, 10.937], [6.743, 2.852, 5.777], [3.355, 4.049, 6.36], [9.845, 1.83, 11.265], [0.94, 9.397, 7.61], [4.732, 4.597, 5.671], [8.635, 9.6, 5.759], [7.401, 8.35, 9.685], [4.06, 9.397, 21.46], [2.122, 0.866, 15.228], [6.343, 2.481, 14.334], [5.835, 4.488, 18.784], [4.897, 3.982, 14.264], [6.828, 0.65, 23.219], [1.53, 9.395, 21.253], [0.288, 2.397, 22.842], [6.828, 7.653, 23.231], [3.781, 7.61, 16.069], [6.828, 4.146, 23.225], [4.385, 4.151, 23.268], [4.138, 4.01, 17.952], [4.385, 7.645, 23.27], [4.064, 2.399, 21.454], [5.033, 9.705, 18.522], [4.93, 2.152, 18.677], [1.621, 3.006, 11.859], [8.115, 4.124, 19.702], [2.981, 5.116, 15.058], [5.533, 2.398, 22.848], [9.307, 9.396, 21.462], [1.42, 5.918, 18.985], [0.369, 4.197, 18.79], [6.875, 2.606, 19.123], [4.386, 0.65, 23.27], [6.779, 5.906, 21.27], [5.532, 9.397, 22.851], [2.508, 2.483, 17.392], [2.643, 9.497, 17.617], [9.014, 0.524, 17.542], [0.283, 5.898, 22.844], [1.258, 2.479, 19.201], [1.169, 9.46, 19.002], [0.053, 0.787, 19.074], [2.945, 7.647, 21.739], [5.528, 5.898, 22.851], [-0.007, 1.844, 16.615], [5.831, 7.317, 18.6], [8.192, 7.649, 21.753], [2.765, 4.034, 19.621], [6.778, 9.399, 21.266], [4.014, 7.883, 18.027], [4.062, 5.899, 21.451], [9.64, 4.151, 23.272], [3.189, 5.857, 17.825], [1.582, 7.65, 23.217], [3.466, 2.837, 13.769], [9.308, 5.901, 21.458], [7.272, 5.904, 19.092], [6.887, 9.15, 19.12], [2.644, 0.738, 19.552], [2.948, 4.148, 21.736], [5.871, 10.243, 14.004], [7.975, 0.59, 15.667], [1.535, 2.4, 21.253], [5.211, 0.89, 16.31], [1.582, 4.144, 23.21], [3.864, 0.661, 17.825], [2.95, 0.648, 21.736], [8.196, 4.15, 21.751], [9.641, 0.649, 23.271], [9.311, 2.401, 21.458], [0.287, 9.395, 22.843], [8.072, 7.657, 19.752], [8.198, 0.649, 21.748], [1.581, 0.645, 23.207], [1.528, 7.32, 14.65], [9.658, 7.621, 16.94], [1.532, 5.904, 21.258], [9.639, 7.646, 23.275], [6.784, 2.403, 21.264], [8.25, 4.889, 8.672], [8.463, 6.131, 17.537], [2.73, 7.71, 19.592], [2.409, 6.526, 15.796], [2.108, 3.908, 13.145], [8.095, 9.15, 17.55], [0.036, 9.521, 17.181], [1.548, 9.379, 14.979], [9.292, 4.112, 16.831], [6.427, 0.972, 15.124], [0.9, 6.364, 16.932], [9.238, 7.263, 15.002], [8.003, 2.323, 17.576], [8.918, 9.589, 11.017], [1.444, 2.215, 15.829], [1.34, 5.477, 12.962], [0.987, 3.333, 14.563], [0.224, 7.629, 18.969], [7.738, 0.572, 19.433], [7.682, 7.726, 12.865]]}, "run_times": ["melt and quench of 2 cells with the learned potential PET-MAD, 64 runs (164 atoms): 2,254 to 5,257 s each on 4 vCPUs (AMD EPYC, Intel Xeon).", "r²SCAN relaxation, 126 runs (164 atoms): 85 to 1,202 s each on 16 vCPUs (AMD EPYC, Intel Xeon).", "HSE06 single point, 4 runs (164 atoms): 884 to 1,703 s each on 16 vCPUs (Intel Xeon)."]}